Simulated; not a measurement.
{"defect": "a dangling bond on N, backed by three Ga", "passivant": "O in place of the N", "place": "1.3 Å into the GaN from interface 2, the N face, (000-1), of GaN under HfO₂", "stack": "HfO₂ on GaN(0001)", "series": ["one dangling bond's passivants (at H168, a dangling bond on N, backed by three Ga) in a stack of HfO₂ on GaN(0001), by the passivant", "O in place of the N on the dangling bonds in a stack of HfO₂ on GaN(0001)"], "model": "The clean cell has 263 atoms and is 11.5 × 11.5 Å in the plane. It repeats 13 Å of GaN and 10 Å of amorphous HfO₂, with no vacuum. The cell is a periodic stack of 13 Å of GaN(0001), at its own r²SCAN lattice in the plane, and 10 Å of amorphous HfO₂, of about 9.7 g/cm³. The channel's two faces have 14 Ga–O, 12 N–Hf, 3 N–H and 1 Ga–H bonds. The film has just enough oxygen to close every shell. The learned potentials NEP89 and PET-MAD melted the film and cooled it over about 110 ps, with restraints that kept the faces' chosen bonds, the layers and a small dipole, and kept it from crystallising. It was chosen from several such quenches for a clean gap and a weak field in the channel, in r²SCAN. r²SCAN made and undid 12 defects in it, to let it settle, and relaxed its atoms and its period. A real interface has many local structures, and this is only one model.", "method": "Plane-wave PAW DFT in our DFT code, with waves that fade out about a cutoff of 510 eV and end at 561, the one k-point (¼, ¼, ¼) and 0.01 eV of Gaussian smearing. The meta-GGA r²SCAN and the screened hybrid HSE06 each relaxed all the atoms, at a fixed lattice. The learned potential PET-MAD, which knows no charge, relaxed 12 starts of the bare defect and 17 with the passivant, and proposed their forms. Rough neutral single points, and then the relaxed states' orbitals, suggested which charges could be stable with the Fermi level between about -0.7 and 4.8 eV on HSE06's scale below. No charge past ±4 was tried, nor past ±2 in a cell that differs from the clean one only by an O atom or an added H. r²SCAN relaxed the likeliest forms, and any that were built by rule, with the charge +1, 0 or −1 when bare and +2, +1 or 0 with the passivant. HSE06 relaxed the lowest of them, and further starts. Each charge's lowest state was then solved again with a free spin and a search for lower electronic states. A charge counts only if it stays at the defect, and its periodic images are removed by this study's own solution of Komsa and Pasquarello's model for layered dielectrics. The single points are only of the charges that HSE06 holds. So small a cell can't show a shallow level. A layer's band edges are calculated apart, in the same functional on a k-mesh, and lined up by the potential at its inner atoms. They are the bulk material's, and lack a thin layer's confinement, though a monolayer's are those of the lone sheet. A crystal's have r²SCAN's shift from spin–orbit coupling, which nothing else has, and a glass's lie in the tails of its bands. No energy has vibrations or temperature.", "known_errors": "Against 10 measured activation energies of H₂'s reaction with dangling bonds and of the H's loss, with zero-point terms, HSE06 was 0.35 eV off on average (16% of their size). That missed our marks, but beat predicting no change between like cases. The others' mean misses were: HISS 0.36 eV (17%), r²SCAN 0.39 eV (18%). At the Si and Ge of a channel, its barriers counted from H₂ in the gas were on average 0.33 eV too low (21%), and its energies to free an H atom 0.48 eV too high (18%). Some of the measured barriers count from H₂ dissolved in the oxide, which could move that first error by 0.1 eV (6%) either way. Those are all in Si, SiGe, SiC or SiO₂, and no other material's, passivant's or step's energy was checked. r²SCAN's anharmonic X–H stretches were on average 2.6% from 12 measured ones, some of them on free surfaces. That failed our check, as it did no better between like cases than predicting no change. Against 10 measured levels of dangling bonds at Si and SiC under SiO₂, HSE06 was 0.58 eV off on average (28% of the gap). That failed our check, as it did no better between like cases than predicting no change. On Si its +1/0 levels were on average 0.31 eV too low (28%), and its 0/−1 levels 0.13 eV too high (12%). On SiC those of a C adatom over a second-layer C, which may not be the measured centre, were 2.01 eV too high (62%). On the hollow site, which was tried afterwards, its +1/0 level was 0.43 eV too low (13%), and its 0/−1 level 0.92 eV too high (28%). Against 46 measured levels of main-group defects in bulk crystals, placed in the middle of such stacks' channels, HSE06 gave a value for 43, and was 0.13 eV off on average (7% of the gap). That missed our marks, but beat predicting no change between like cases. Against 24 measured levels of transition metals placed likewise, HSE06 was 0.18 eV off on average (13% of the gap). That passed our check. Against 9 measured levels in insulators, which are less surely assigned, HSE06 gave a value for 7, and was 0.54 eV off on average (8% of the insulator's calculated gap), mostly too low. That missed our marks, but beat predicting no change between like cases. Against 36 measured valence offsets at insulators, HSE06 was 0.73 eV off on average (36% of their size), mostly too low. That missed our marks, but beat predicting no change between like cases. HSE06's isotropic hyperfine couplings were a median of 22% from 9 measured ones. That missed our marks, but beat predicting no change between like cases. This stack's HSE06 barrier for holes from GaN into amorphous HfO₂, at its (0001) face, is 0.45 eV (75%) over the median of 5 laboratories' measurements, which span 1.1 eV. This stack's HSE06 barrier for holes from GaN into amorphous HfO₂, at its (000-1) face, is 0.71 eV (51%) under one laboratory's measurement. A 4×4 k-mesh moved r²SCAN's formation energies of seven defects by up to 0.03 eV (about 1%) in a stack on Si that is 12 Å wide, and a Si vacancy's by 0.18 eV (about 5%) in one of 11 Å. The search for forms had one round unless the method says two, and it can miss a lower one, above all in a glass. After one round, a harder search put some charge over 0.1 eV lower in r²SCAN in 18 of 70 random defects, by 0.55 eV on average (19% of those formation energies) and up to 1.3. After two, a third round did so in 8 of 50 others, by 0.47 eV on average (23% of those formation energies) and up to 1.0. A state with fewer than two unpaired electrons had our DFT code's light search for lower electronic states, and its standard one lowered none of 180 such states. In 139 defects, VASP's r²SCAN levels on the same structures differed by 0.02 eV on average (0.8% of the first layer's HSE06 gap). In 73 cases drawn at random, a wider search from another seed found a passivated form over 0.1 eV lower in r²SCAN for 21, by up to 3.44 eV (74% of its binding energy). In 69 cases, VASP's r²SCAN binding energy on the same structures differed by 0.03 eV on average (0.5%).", "notes": ["With the passivant: None of the other charges that were tried gave HSE06 a deep level in that range. This cell can't show a shallow level."], "conventions": "Edges, levels and orbitals count from each functional's own valence edge of GaN, where that layer comes nearest to the bare defect. A built-in field makes that edge vary with depth, which moves any energy that changes the charge. A binding energy is what it takes to remove the passivant, and a reaction energy is negative where passivation gives energy off. An energy at an edge or at mid-gap has the Fermi level there in GaN, and each defect in its lowest held charge. Atoms keep their numbers in the clean stack, added ones follow those, and z runs across the layers. Each near atom is at its periodic image nearest the defect, so a bond may cross the cell's edge. An IAO charge is an atom's charge in our DFT code's intrinsic atomic orbitals.", "band_edges_eV": {"HSE06": {"GaN": {"valence": 0.0, "conduction": 3.21}, "amorphous HfO₂": {"valence": -0.67, "conduction": 4.88}}, "HISS": {"GaN": {"valence": 0.0, "conduction": 4.06}, "amorphous HfO₂": {"valence": -0.82, "conduction": 5.53}}, "TASK": {"GaN": {"valence": 0.0, "conduction": 3.11}, "amorphous HfO₂": {"valence": -0.54, "conduction": 4.77}}, "r²SCAN": {"GaN": {"valence": 0.0, "conduction": 2.36}, "amorphous HfO₂": {"valence": -0.48, "conduction": 3.96}}, "G₀W₀ from HSE06, in the bulk crystal, on HSE06's scale, with no like correction to the defect's levels": {"known_error": "G₀W₀'s edges aren't shown to be better than the hybrids'. It has no vertex terms or vibrations, its gap of Si is 1.41 eV, or 26% over the 1.12 measured at room temperature, and a start from r²SCAN made seven crystals' gaps 6 to 15% narrower.", "GaN": {"valence": -0.8, "conduction": 3.11}}}, "reaction_energy_at_mid-gap_eV": {"exchanging atoms with O₂ molecules and N₂ molecules": {"HSE06": -3.93, "HISS": -4.05, "r²SCAN": -3.76}}, "effect on the gap of GaN": {"bare, it has a deep level in the gap; with the passivant, it is neutral across the gap": ["HSE06", "HISS", "r²SCAN"]}, "lowest_held_charges_as_the_Fermi_level_rises_through_that_gap": {"bare": {"HSE06": ["0", "−1"], "HISS": ["0", "−1"], "TASK": ["0", "−1"], "r²SCAN": ["0", "−1"]}, "passivated": {"HSE06": ["0"], "HISS": ["0"], "r²SCAN": ["0"]}}, "charge_transition_levels_eV": {"bare": {"0/−1": {"HSE06": 1.14, "HISS": 1.63, "TASK": 0.57, "r²SCAN": 0.62}}, "passivated": "No deep level was found."}, "agreement_of_the_functionals": {"all_give_the_reaction_with_the_elements_one_sign": true, "all_give_one_effect_on_the_gap": true}, "bare_at_mid-gap_in_HSE06": [{"charge": "−1", "net_spin_moment_mu_B": 0, "atoms": [{"atom": "N15", "bonds_angstrom": {"Ga24": 1.877, "Ga30": 1.887, "Ga16": 1.894}, "bond_angles_degrees": [109.7, 112.3, 114.5], "iao_charge": -0.92, "iao_charge_in_the_clean_stack": -0.82}], "largest_move_of_a_host_atom_angstrom": {"within 5 Å": 0.2, "beyond": 0.07}, "localised_orbitals": [{"eV": 0.43, "spin": "both", "filling": 1.0, "share_on_the_near_atoms": 0.87, "largest_shares": {"N15": 0.58}}], "included_correction_for_periodic_images_eV": 0.07}], "passivated_in_HSE06": [{"charge": "0", "net_spin_moment_mu_B": 0, "atoms": [{"atom": "O264", "bonds_angstrom": {"Ga24": 1.916, "Ga30": 1.926, "Ga16": 1.945}, "bond_angles_degrees": [113.1, 114.8, 118.3], "iao_charge": -0.75}], "new_bonds_angstrom": {"Ga16–O264": 1.94, "Ga24–O264": 1.92, "Ga30–O264": 1.93}, "largest_move_of_a_host_atom_angstrom": {"within 5 Å": 0.05, "beyond": 0.04}, "included_correction_for_periodic_images_eV": 0.0, "near_atoms_angstrom": {"O264": [0.0, 0.0, 0.0], "Ga24": [-1.28, 1.37, 0.38], "Ga30": [-0.51, -1.83, 0.3], "Ga16": [1.8, 0.45, 0.59], "N45": [-0.46, -1.8, 2.31], "N39": [-1.31, 1.3, 2.34], "Ga60": [-0.03, -0.02, 3.0], "N31": [1.77, 0.48, 2.48], "N1": [2.25, 2.12, -0.21], "O189": [1.48, -0.96, -2.56], "N14": [0.91, -3.04, -0.31], "N6": [-3.04, 0.95, -0.32], "N5": [3.12, -0.68, -0.28], "N10": [-0.82, 3.13, -0.32], "N12": [-2.33, -2.28, -0.2], "O258": [-0.66, -2.08, -2.76], "Hf213": [2.75, 0.6, -2.15]}}], "charges_tried_and_not_held_with_the_passivant": {"HSE06": {"+1": "the charge or a change of bonds went elsewhere in the stack"}, "r²SCAN": {"+2": "a hole lay in the stack's own filled states, wholly or in part", "+1": "the charge or a change of bonds went elsewhere in the stack"}}, "run_times": ["r²SCAN relaxation in our DFT code (263 atoms): 176 s on 16 vCPUs (AMD EPYC).", "search of the defect's forms with the learned potential PET-MAD, 2 runs (262 atoms): 170 to 215 s each on 16 vCPUs (AMD EPYC).", "r²SCAN single point with a search for lower states in our DFT code (263 atoms): 182 s on 32 vCPUs (AMD EPYC).", "r²SCAN rough single points on the proposed forms in our DFT code, 3 runs (262 atoms): 117 to 290 s each on 16 vCPUs (AMD EPYC 9755, Intel Xeon).", "r²SCAN relaxation in our DFT code, 8 runs (262 atoms): 13 to 31 s each on one H100.", "r²SCAN single point with a search for lower states in our DFT code, 4 runs (262 atoms): 17 to 43 s each on one H100.", "HSE06 relaxation in our DFT code (263 atoms): 33 s on one H200.", "HSE06 single point with a search for lower states in our DFT code (263 atoms): 1,140 s on 32 vCPUs (AMD EPYC).", "HSE06 relaxation in our DFT code, 5 runs (262 atoms): 20 to 65 s each on one H100.", "HSE06 single point with a search for lower states in our DFT code, 3 runs (262 atoms): 60 to 65 s each on one H100.", "HISS single point with a search for lower states in our DFT code, 3 runs (262 atoms): 76 to 78 s each on one H100.", "HISS single point with a search for lower states in our DFT code (263 atoms): 1,463 s on 32 vCPUs (AMD EPYC).", "TASK single point with a search for lower states in our DFT code, 2 runs (262 atoms): 18 to 19 s each on one H100.", "TASK single point with a search for lower states in our DFT code (263 atoms): 170 s on 32 vCPUs (AMD EPYC)."]}